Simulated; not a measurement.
{"formula": "Ta2Pd3S8", "space_group": "Pbam", "property": "band gap under pressure", "method": {"name": "r²SCAN, from cells of slightly less and more volume with the shape and atoms relaxed, at 0 K", "program": "dft", "known_error": "In our tests of r²SCAN on nine mostly stiff crystals without moments, the gap's dE/d ln V was on average 1.0 eV from the measured one and its dE/dP 7 meV per GPa, though a soft crystal's error per GPa can be many times that."}, "notes": ["The slopes leave out spin–orbit coupling, which can change them."], "structure": {"cell": {"a": 10.639, "b": 14.773, "c": 3.452}, "sites": [["Pd", "2a", 0, 0, 0], ["Pd", "4g", 0.1391, 0.2758, 0], ["Ta", "4h", 0.1994, 0.8776, 0.5], ["S", "4g", 0.0341, 0.8441, 0], ["S", "4g", 0.2202, 0.9982, 0], ["S", "4h", 0.0724, 0.3737, 0.5], ["S", "4h", 0.2349, 0.7152, 0.5]], "relaxed_in": "r²SCAN", "starting_structure": "a guess, made by putting other elements into another crystal's structure, and relaxing or resizing it with learned potentials"}, "values": {"gap_slope_with_pressure_meV_per_GPa": -97.0, "gap_slope_with_log_volume_eV": 2.27, "least_direct_gap_slope_with_log_volume_eV": 1.59, "hydrostatic_bulk_modulus_GPa": 23.4}, "ground_state": {"method": "r²SCAN", "program": "dft", "energy_above_hull_meV_per_atom": 0, "band_gap_eV": 1.05, "band_gap_with_spin_orbit_eV": 1.05, "magnetic_order": "none"}, "notes_on_the_results": {"notes": ["With 2% less and more volume (steps of 0.02 in ln V), and the shape and atoms relaxed, the pressure changes by +0.50 and −0.44 GPa, which is a bulk modulus of 23.4 GPa. Each 1% of volume changes a by 0.56%, b by 0.34% and c by 0.10%.", "The r²SCAN gap changes by −45 meV when squeezed and by +46 meV when stretched, so dE/d ln V is 2.27 eV and dE/dP is −97.0 meV per GPa.", "The least direct gap changes by −31 meV when squeezed and by +32 meV when stretched, so its dE/d ln V is 1.59 eV and its dE/dP is −67.7 meV per GPa.", "The remaining notes are on the crystal's structure and ground state.", "At its size, the gap in r²SCAN is typically 20 to 40% too narrow, by our tests, and can be under half the real one."]}, "run_times": {"this_property": ["r²SCAN relaxation in a fixed cell, 6 runs (26 atoms, 72 k-points): from 20 s (3 steps) to 39 s (5 steps) on 16 vCPUs (AMD EPYC), summing to 3.0 min.", "r²SCAN single point with band energies, 3 runs (26 atoms, 20 k-points, bands at 54 k-points): 14 to 19 s each on 16 vCPUs (AMD EPYC), summing to 49 s.", "Together these used 62 vCPU-minutes."]}}